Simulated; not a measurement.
{"formula": "Sr7ZrSi6O21", "space_group": "R-3", "property": "band gap", "method": {"name": "HSE06, without phonons or spin–orbit coupling, but for the values that name the coupling", "program": "dft"}, "notes": ["Coordinates of k are in the reciprocal axes of the conventional cell."], "structure": {"cell": {"a": 13.467, "c": 9.712}, "sites": [["Sr", "3a", 0, 0, 0], ["Sr", "18f", 0.0284, 0.4522, 0.3222], ["Zr", "3b", 0, 0, 0.5], ["Si", "18f", 0.0553, 0.2198, 0.2612], ["O", "9e", 0.5, 0, 0], ["O", "18f", 0.0077, 0.8743, 0.6164], ["O", "18f", 0.0355, 0.7412, 0.7845], ["O", "18f", 0.073, 0.8909, 0.1394]], "relaxed_in": "r²SCAN", "starting_structure": "a calculated one from the Materials Project"}, "values": {"band_gap_eV": 6.21, "gap_type": "direct", "valence_top_at": "Γ", "conduction_bottom_at": "Γ", "least_direct_gap_eV": 6.21, "band_gap_with_spin_orbit_eV": 6.21}, "ground_state": {"method": "r²SCAN", "program": "dft", "energy_above_hull_meV_per_atom": 24, "band_gap_eV": 5.17, "magnetic_order": "none"}, "notes_on_the_results": {"notes": ["The valence bands are as high at the zone-boundary point k = (0, 1, 0.5), to within 0.01 eV.", "Spin–orbit coupling doesn't change the gap in r²SCAN on this structure, and so is taken not to change HSE06's."], "on_the_method": {"known_error": "In our tests on 19 crystals other than halides to which it gave over 6 eV, HSE06 missed the measured gap, mostly an edge of absorption, by 0.65 eV on average, and was usually too narrow."}}, "run_times": {"this_property": ["HSE06 single point with band energies (35 atoms, 3×3×3 k-mesh, bands at 3 k-points): 46 s on 16 vCPUs (AMD EPYC).", "r²SCAN+SOC single point with band energies (35 atoms, 3×3×3 k-mesh, with a search for the band edges over many further k-points): 23 s on 16 vCPUs (AMD EPYC).", "Together these used 18 vCPU-minutes.", "Of these, the runs added for a study of the band edges with spin–orbit coupling (methods run: r²SCAN+SOC) used 6.1 vCPU-minutes.", "A calculation may also rest on runs that weren't added for it."]}}